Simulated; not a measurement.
{"material": "amorphous Hf₀.₇Be₀.₃O₁.₇ on 4H-SiC", "family": "amorphous insulators on GaN and silicon carbide", "design": {"channel": "4H-SiC", "host": "Hf", "guest": "Be", "share": 0.3, "nitrogen": 0}, "what": "one periodic stack of amorphous Hf₀.₇Be₀.₃O₁.₇ and 4H-SiC(0001), with two interfaces", "formula": "Be11Hf26C120H24O75Si120", "method": "Quenched from the melt with the learned potential PET-MAD, and partly relaxed in r²SCAN with the channel's inner planes held. The barriers use this stack's line-up, HSE06 edges for the channel, and dielectric-dependent PBE0 edges for the vibrating glass. The channel is two mirrored halves, whose backs are capped with hydrogen and face each other across a gap.", "check_against_measurements": {"summary": "Barriers for holes were compared with 18 photoemission values from three groups, mostly of simple oxides on GaN. A change of insulator within one group's values was 0.63 eV off, against 1.03 eV for predicting no change, but among the metal oxides alone it was hardly better than predicting no change. Barriers for electrons failed the same check (1.6 eV off, no better than no change), and oxynitrides, the interface's own dipole and the other properties are unchecked.", "properties": {"barrier for holes": {"bar": "missed, with an error in a change of 0.63 eV, where 0.5 was allowed and predicting no change gives 1.03", "least_change_taken_as_resolved": "0.65 eV"}}, "failed": {"barrier for electrons": "an error in a change of 1.63 eV, against a bar of 0.50 and 1.60 for predicting no change"}}, "known_limit": "Against 12 measured cases on GaN and SiC, ten of this method's conduction edges were within about 0.8 eV, as often high as low. MgO's was about 3 eV too low, and that of an oxide of Al and Ti 1.5 eV too high. So a change in the barrier for electrons between insulators was no better than predicting none.", "caveats": ["By our own rule, a cell is partly crystallised if its cations' strongest Bragg peak is over half a perfect crystal's. Glassy ones have 0.15 to 0.4 of it, and some lie between.", "The hybrid's gaps of these glasses can miss those of real films by about 2 eV either way. Silica's is 9.9 eV against a measured 8.9 (Afanas'ev and Stesmans, 2000), and MgO's barriers on GaN are 2.3 eV for holes and 0.1 for electrons, against a measured 1.2 and 2.8 (Supardan and colleagues, 2019)."], "against_photoemission": "This very pair wasn't compared. In the check's HfO₂ on 4H-SiC, the insulator's conduction edge over the channel's valence edge is 0.23 eV above one group's measured value, and the barrier for holes is 0.57 eV above one group's measured value. This design may miss by another amount.", "quench_ps": 13.8, "partly_crystallised": false, "strongest_bragg_peak_of_the_cations": 0.239, "barriers_ev": {"electrons": 1.464, "holes": 1.839}, "r2scan_gap_at_one_k_point_ev": 3.098, "largest_force_left_ev_angstrom": 0.108, "structure_from_learned_potential": {"lattice_angstrom": [[9.228, 5.328, 0.0], [-9.228, 5.328, 0.0], [0.0, 0.0, 43.147]], "sites_fractional": [["Si", 0.0064, 0.4997, 0.6354], ["Si", 0.1669, 0.8379, 0.6359], ["Si", 0.0026, 0.0049, 0.6375], ["Si", 0.1664, 0.3304, 0.6346], ["Si", 0.335, 0.6717, 0.6363], ["Si", 0.336, 0.1691, 0.6335], ["Si", 0.4996, 0.5012, 0.6347], ["Si", 0.6639, 0.8342, 0.6368], ["Si", 0.498, 0.9998, 0.6343], ["Si", 0.6658, 0.339, 0.6332], ["Si", 0.8353, 0.6698, 0.6352], ["Si", 0.8353, 0.1721, 0.6337], ["C", 0.1678, 0.6703, 0.6215], ["C", 0.3337, 0.0011, 0.6201], ["C", 0.1682, 0.1672, 0.6202], ["C", 0.3319, 0.5025, 0.6217], ["C", 0.4994, 0.8345, 0.6207], ["C", 0.4998, 0.3364, 0.6191], ["C", 0.6668, 0.6688, 0.6212], ["C", 0.833, 0.0015, 0.6223], ["C", 0.6655, 0.1681, 0.6205], ["C", 0.8384, 0.5026, 0.6212], ["C", 0.0009, 0.8377, 0.6214], ["C", 0.0025, 0.3343, 0.6194], ["Si", 0.1668, 0.6673, 0.5772], ["Si", 0.3331, 0.9998, 0.5765], ["Si", 0.1666, 0.1665, 0.5767], ["Si", 0.3328, 0.5005, 0.5772], ["Si", 0.4997, 0.8332, 0.5769], ["Si", 0.4997, 0.3339, 0.5761], ["Si", 0.6667, 0.6673, 0.5772], ["Si", 0.8334, 0.9998, 0.5776], ["Si", 0.6662, 0.1665, 0.5766], ["Si", 0.8347, 0.5007, 0.577], ["Si", 0.0003, 0.8345, 0.5774], ["Si", 0.0006, 0.3335, 0.5763], ["C", 0.1667, 0.5, 0.5623], ["C", 0.3333, 0.8333, 0.5623], ["C", 0.1667, 1.0, 0.5623], ["C", 0.3333, 0.3333, 0.5623], ["C", 0.5, 0.6667, 0.5623], ["C", 0.5, 0.1667, 0.5623], ["C", 0.6667, 0.5, 0.5623], ["C", 0.8333, 0.8333, 0.5623], ["C", 0.6667, 1.0, 0.5623], ["C", 0.8333, 0.3333, 0.5623], ["C", 0.0, 0.6667, 0.5623], ["C", 0.0, 0.1667, 0.5623], ["Si", 0.1667, 0.5, 0.5184], ["Si", 0.3333, 0.8333, 0.5184], ["Si", 0.1667, 1.0, 0.5184], ["Si", 0.3333, 0.3333, 0.5184], ["Si", 0.5, 0.6667, 0.5184], ["Si", 0.5, 0.1667, 0.5184], ["Si", 0.6667, 0.5, 0.5184], ["Si", 0.8333, 0.8333, 0.5184], ["Si", 0.6667, 1.0, 0.5184], ["Si", 0.8333, 0.3333, 0.5184], ["Si", 0.0, 0.6667, 0.5184], ["Si", 0.0, 0.1667, 0.5184], ["C", 0.1667, 0.6667, 0.5038], ["C", 0.3333, 0.0, 0.5038], ["C", 0.1667, 0.1667, 0.5038], ["C", 0.3333, 0.5, 0.5038], ["C", 0.5, 0.8333, 0.5038], ["C", 0.5, 0.3333, 0.5038], ["C", 0.6667, 0.6667, 0.5038], ["C", 0.8333, 0.0, 0.5038], ["C", 0.6667, 0.1667, 0.5038], ["C", 0.8333, 0.5, 0.5038], ["C", 0.0, 0.8333, 0.5038], ["C", 0.0, 0.3333, 0.5038], ["Si", 0.1667, 0.6667, 0.4601], ["Si", 0.3333, 0.0, 0.4601], ["Si", 0.1667, 0.1667, 0.4601], ["Si", 0.3333, 0.5, 0.4601], ["Si", 0.5, 0.8333, 0.4601], ["Si", 0.5, 0.3333, 0.4601], ["Si", 0.6667, 0.6667, 0.4601], ["Si", 0.8333, 0.0, 0.4601], ["Si", 0.6667, 0.1667, 0.4601], ["Si", 0.8333, 0.5, 0.4601], ["Si", 0.0, 0.8333, 0.4601], ["Si", 0.0, 0.3333, 0.4601], ["C", 1.0, 0.5, 0.4456], ["C", 0.1667, 0.8333, 0.4456], ["C", 0.0, 0.0, 0.4456], ["C", 0.1667, 0.3333, 0.4456], ["C", 0.3333, 0.6667, 0.4456], ["C", 0.3333, 0.1667, 0.4456], ["C", 0.5, 0.5, 0.4456], ["C", 0.6667, 0.8333, 0.4456], ["C", 0.5, 1.0, 0.4456], ["C", 0.6667, 0.3333, 0.4456], ["C", 0.8333, 0.6667, 0.4456], ["C", 0.8333, 0.1667, 0.4456], ["Si", 1.0, 0.5, 0.4017], ["Si", 0.1667, 0.8333, 0.4017], ["Si", 0.0, 0.0, 0.4017], ["Si", 0.1667, 0.3333, 0.4017], ["Si", 0.3333, 0.6667, 0.4017], ["Si", 0.3333, 0.1667, 0.4017], ["Si", 0.5, 0.5, 0.4017], ["Si", 0.6667, 0.8333, 0.4017], ["Si", 0.5, 1.0, 0.4017], ["Si", 0.6667, 0.3333, 0.4017], ["Si", 0.8333, 0.6667, 0.4017], ["Si", 0.8333, 0.1667, 0.4017], ["C", 0.1667, 0.6667, 0.3871], ["C", 0.3333, 0.0, 0.3871], ["C", 0.1667, 0.1667, 0.3871], ["C", 0.3333, 0.5, 0.3871], ["C", 0.5, 0.8333, 0.3871], ["C", 0.5, 0.3333, 0.3871], ["C", 0.6667, 0.6667, 0.3871], ["C", 0.8333, 0.0, 0.3871], ["C", 0.6667, 0.1667, 0.3871], ["C", 0.8333, 0.5, 0.3871], ["C", 0.0, 0.8333, 0.3871], ["C", 0.0, 0.3333, 0.3871], ["H", 0.1667, 0.6667, 0.3623], ["H", 0.3333, 0.0, 0.3623], ["H", 0.1667, 0.1667, 0.3623], ["H", 0.3333, 0.5, 0.3623], ["H", 0.5, 0.8333, 0.3623], ["H", 0.5, 0.3333, 0.3623], ["H", 0.6667, 0.6667, 0.3623], ["H", 0.8333, 0.0, 0.3623], ["H", 0.6667, 0.1667, 0.3623], ["H", 0.8333, 0.5, 0.3623], ["H", 0.0, 0.8333, 0.3623], ["H", 0.0, 0.3333, 0.3623], ["Si", 0.0008, 0.5002, 0.9994], ["Si", 0.1655, 0.8345, 0.9987], ["Si", 0.997, 0.003, 0.0007], ["Si", 0.1665, 0.3305, 0.0003], ["Si", 0.33, 0.663, 0.9999], ["Si", 0.3279, 0.162, 0.0001], ["Si", 0.4985, 0.4997, 0.0001], ["Si", 0.6604, 0.8367, 0.0002], ["Si", 0.4947, 0.0005, 0.0022], ["Si", 0.6657, 0.3361, 0.9997], ["Si", 0.8326, 0.6723, 0.9993], ["Si", 0.8278, 0.168, 0.9996], ["C", 0.1645, 0.6676, 0.0138], ["C", 0.3282, 0.9981, 0.0155], ["C", 0.1648, 0.1658, 0.0153], ["C", 0.3316, 0.4982, 0.0149], ["C", 0.4946, 0.8324, 0.0149], ["C", 0.497, 0.3311, 0.0139], ["C", 0.6654, 0.67, 0.0141], ["C", 0.8295, 0.0017, 0.0144], ["C", 0.6636, 0.1686, 0.0149], ["C", 0.8338, 0.5036, 0.0135], ["C", 0.9995, 0.8356, 0.0137], ["C", 0.9986, 0.3327, 0.0139], ["Si", 0.1662, 0.667, 0.058], ["Si", 0.332, 0.9994, 0.0588], ["Si", 0.1665, 0.1667, 0.0587], ["Si", 0.333, 0.4995, 0.0584], ["Si", 0.499, 0.8328, 0.0586], ["Si", 0.4994, 0.3326, 0.0581], ["Si", 0.6667, 0.6674, 0.0581], ["Si", 0.8327, 0.0005, 0.0583], ["Si", 0.6664, 0.1674, 0.0585], ["Si", 0.8336, 0.5009, 0.0579], ["Si", 0.0001, 0.8336, 0.0581], ["Si", 0.9998, 0.3332, 0.0581], ["C", 0.1667, 0.5, 0.0728], ["C", 0.3333, 0.8333, 0.0728], ["C", 0.1667, 1.0, 0.0728], ["C", 0.3333, 0.3333, 0.0728], ["C", 0.5, 0.6667, 0.0728], ["C", 0.5, 0.1667, 0.0728], ["C", 0.6667, 0.5, 0.0728], ["C", 0.8333, 0.8333, 0.0728], ["C", 0.6667, 1.0, 0.0728], ["C", 0.8333, 0.3333, 0.0728], ["C", 0.0, 0.6667, 0.0728], ["C", 0.0, 0.1667, 0.0728], ["Si", 0.1667, 0.5, 0.1167], ["Si", 0.3333, 0.8333, 0.1167], ["Si", 0.1667, 1.0, 0.1167], ["Si", 0.3333, 0.3333, 0.1167], ["Si", 0.5, 0.6667, 0.1167], ["Si", 0.5, 0.1667, 0.1167], ["Si", 0.6667, 0.5, 0.1167], ["Si", 0.8333, 0.8333, 0.1167], ["Si", 0.6667, 1.0, 0.1167], ["Si", 0.8333, 0.3333, 0.1167], ["Si", 0.0, 0.6667, 0.1167], ["Si", 0.0, 0.1667, 0.1167], ["C", 0.1667, 0.6667, 0.1313], ["C", 0.3333, 0.0, 0.1313], ["C", 0.1667, 0.1667, 0.1313], ["C", 0.3333, 0.5, 0.1313], ["C", 0.5, 0.8333, 0.1313], ["C", 0.5, 0.3333, 0.1313], ["C", 0.6667, 0.6667, 0.1313], ["C", 0.8333, 0.0, 0.1313], ["C", 0.6667, 0.1667, 0.1313], ["C", 0.8333, 0.5, 0.1313], ["C", 0.0, 0.8333, 0.1313], ["C", 0.0, 0.3333, 0.1313], ["Si", 0.1667, 0.6667, 0.1751], ["Si", 0.3333, 0.0, 0.1751], ["Si", 0.1667, 0.1667, 0.1751], ["Si", 0.3333, 0.5, 0.1751], ["Si", 0.5, 0.8333, 0.1751], ["Si", 0.5, 0.3333, 0.1751], ["Si", 0.6667, 0.6667, 0.1751], ["Si", 0.8333, 0.0, 0.1751], ["Si", 0.6667, 0.1667, 0.1751], ["Si", 0.8333, 0.5, 0.1751], ["Si", 0.0, 0.8333, 0.1751], ["Si", 0.0, 0.3333, 0.1751], ["C", 1.0, 0.5, 0.1895], ["C", 0.1667, 0.8333, 0.1895], ["C", 0.0, 0.0, 0.1895], ["C", 0.1667, 0.3333, 0.1895], ["C", 0.3333, 0.6667, 0.1895], ["C", 0.3333, 0.1667, 0.1895], ["C", 0.5, 0.5, 0.1895], ["C", 0.6667, 0.8333, 0.1895], ["C", 0.5, 1.0, 0.1895], ["C", 0.6667, 0.3333, 0.1895], ["C", 0.8333, 0.6667, 0.1895], ["C", 0.8333, 0.1667, 0.1895], ["Si", 1.0, 0.5, 0.2334], ["Si", 0.1667, 0.8333, 0.2334], ["Si", 0.0, 0.0, 0.2334], ["Si", 0.1667, 0.3333, 0.2334], ["Si", 0.3333, 0.6667, 0.2334], ["Si", 0.3333, 0.1667, 0.2334], ["Si", 0.5, 0.5, 0.2334], ["Si", 0.6667, 0.8333, 0.2334], ["Si", 0.5, 1.0, 0.2334], ["Si", 0.6667, 0.3333, 0.2334], ["Si", 0.8333, 0.6667, 0.2334], ["Si", 0.8333, 0.1667, 0.2334], ["C", 0.1667, 0.6667, 0.248], ["C", 0.3333, 0.0, 0.248], ["C", 0.1667, 0.1667, 0.248], ["C", 0.3333, 0.5, 0.248], ["C", 0.5, 0.8333, 0.248], ["C", 0.5, 0.3333, 0.248], ["C", 0.6667, 0.6667, 0.248], ["C", 0.8333, 0.0, 0.248], ["C", 0.6667, 0.1667, 0.248], ["C", 0.8333, 0.5, 0.248], ["C", 0.0, 0.8333, 0.248], ["C", 0.0, 0.3333, 0.248], ["H", 0.1667, 0.6667, 0.2728], ["H", 0.3333, 0.0, 0.2728], ["H", 0.1667, 0.1667, 0.2728], ["H", 0.3333, 0.5, 0.2728], ["H", 0.5, 0.8333, 0.2728], ["H", 0.5, 0.3333, 0.2728], ["H", 0.6667, 0.6667, 0.2728], ["H", 0.8333, 0.0, 0.2728], ["H", 0.6667, 0.1667, 0.2728], ["H", 0.8333, 0.5, 0.2728], ["H", 0.0, 0.8333, 0.2728], ["H", 0.0, 0.3333, 0.2728], ["O", 0.8447, 0.2058, 0.6718], ["O", 0.7809, 0.3202, 0.729], ["O", 0.5791, 0.8731, 0.8001], ["O", 0.1456, 0.3108, 0.673], ["O", 0.7718, 0.083, 0.8404], ["O", 0.1554, 0.143, 0.913], ["Hf", 0.4304, 0.3453, 0.7057], ["Hf", 0.6532, 0.5077, 0.9321], ["O", 0.3659, 0.8873, 0.7279], ["O", 0.89, 0.0458, 0.7736], ["O", 0.4834, 0.4772, 0.8445], ["O", 0.8353, 0.6873, 0.9606], ["Hf", 0.8213, 0.8753, 0.9324], ["O", 0.1775, 0.9295, 0.7501], ["O", 0.3197, 0.6416, 0.9627], ["O", 0.3806, 0.4567, 0.7352], ["O", 0.0001, 0.3393, 0.9067], ["Hf", 0.9825, 0.543, 0.8135], ["O", 0.1626, 0.0602, 0.8121], ["Hf", 0.0845, 0.044, 0.771], ["O", 0.9703, 0.6495, 0.7367], ["O", 0.3291, 0.4872, 0.9022], ["O", 0.3297, 0.5651, 0.7826], ["Be", 0.3377, 0.0047, 0.9471], ["O", 0.5409, 0.3643, 0.9016], ["Hf", 0.501, 0.1858, 0.8797], ["O", 0.4784, 0.0018, 0.9644], ["Hf", 0.7187, 0.8193, 0.7772], ["O", 0.641, 0.8295, 0.6742], ["O", 0.1751, 0.8443, 0.9596], ["Be", 0.0974, 0.161, 0.6954], ["O", 0.9988, 0.0155, 0.9625], ["O", 0.5402, 0.738, 0.7444], ["O", 0.6821, 0.0368, 0.7242], ["O", 0.6264, 0.4642, 0.7279], ["O", 0.6088, 0.6033, 0.7849], ["O", 0.6797, 0.1782, 0.7803], ["O", 0.9641, 0.0437, 0.8603], ["O", 0.4137, 0.7074, 0.848], ["Hf", 0.1958, 0.4885, 0.9321], ["Hf", 0.8467, 0.1944, 0.7538], ["Be", 0.4728, 0.5824, 0.7623], ["O", 0.4834, 0.1834, 0.7225], ["O", 0.4774, 0.799, 0.9026], ["Hf", 0.6244, 0.32, 0.7607], ["O", 0.4786, 0.3137, 0.7919], ["Be", 0.3051, 0.895, 0.7611], ["O", 0.8086, 0.1741, 0.9618], ["O", 0.6556, 0.3403, 0.6708], ["O", 0.1463, 0.8398, 0.8821], ["O", 0.5103, 0.4984, 0.9628], ["Hf", 0.5919, 0.0566, 0.8183], ["Hf", 0.9695, 0.2455, 0.8634], ["O", 0.1404, 0.6913, 0.7775], ["Hf", 0.1199, 0.0196, 0.8791], ["Hf", 0.4909, 0.6192, 0.8783], ["O", 0.9342, 0.3828, 0.8399], ["Be", 0.181, 0.5952, 0.6914], ["O", 0.1822, 0.2613, 0.78], ["O", 0.8177, 0.8174, 0.7359], ["O", 0.3029, 0.1332, 0.9621], ["O", 0.1716, 0.5671, 0.7257], ["O", 0.9574, 0.8161, 0.7859], ["Hf", 0.3117, 0.7996, 0.8765], ["O", 0.2073, 0.1546, 0.7208], ["Be", 0.0063, 0.3219, 0.6868], ["O", 0.1598, 0.3194, 0.8448], ["Hf", 0.644, 0.4736, 0.8208], ["O", 0.3328, 0.6823, 0.6752], ["Hf", 0.187, 0.4137, 0.7517], ["O", 0.9604, 0.8481, 0.908], ["O", 0.8381, 0.6721, 0.6725], ["O", 0.0362, 0.4873, 0.6734], ["O", 0.4548, 0.9895, 0.8544], ["O", 0.7817, 0.4669, 0.7867], ["Be", 0.1626, 0.1558, 0.9478], ["O", 0.0169, 0.0243, 0.6748], ["O", 0.0013, 0.4104, 0.7717], ["O", 0.852, 0.5252, 0.9146], ["O", 0.0079, 0.493, 0.9608], ["O", 0.3181, 0.1657, 0.8601], ["Hf", 0.2794, 0.0018, 0.7063], ["O", 0.8598, 0.6254, 0.8337], ["Hf", 0.8061, 0.6509, 0.7168], ["Hf", 0.5176, 0.8382, 0.7087], ["O", 0.7743, 0.9983, 0.9092], ["O", 0.0156, 0.2571, 0.7214], ["O", 0.1722, 0.645, 0.9089], ["O", 0.6563, 0.8557, 0.9622], ["O", 0.3937, 0.0021, 0.9122], ["Hf", 0.5894, 0.9797, 0.9265], ["O", 0.6647, 0.6799, 0.908], ["O", 0.4896, 0.4875, 0.6722], ["O", 0.6811, 0.3536, 0.9614], ["O", 0.1777, 0.8527, 0.6738], ["O", 0.6162, 0.2782, 0.8403], ["Hf", 0.6638, 0.1875, 0.6956], ["O", 0.4982, 0.0027, 0.6734], ["O", 0.1705, 0.3151, 0.962], ["O", 0.7853, 0.8286, 0.8247], ["O", 0.1757, 0.6827, 0.836], ["Be", 0.8232, 0.9685, 0.8417], ["Hf", 0.8346, 0.3336, 0.9314], ["Hf", 0.2911, 0.2728, 0.8225], ["O", 0.6739, 0.1829, 0.9052], ["Be", 0.048, 0.7687, 0.7638], ["O", 0.3432, 0.1706, 0.6716], ["Hf", 0.3443, 0.734, 0.8056], ["Be", 0.8885, 0.7696, 0.8184], ["O", 0.3863, 0.9361, 0.7919], ["Hf", 0.0368, 0.7182, 0.9222], ["Be", 0.0618, 0.5771, 0.7484]]}, "structure_after_r2scan": {"lattice_angstrom": [[9.228, 5.328, 0.0], [-9.228, 5.328, 0.0], [0.0, 0.0, 43.147]], "sites_fractional": [["Si", 0.0068, 0.4984, 0.6355], ["Si", 0.1669, 0.8361, 0.6358], ["Si", 0.0029, 0.0037, 0.6374], ["Si", 0.1675, 0.3295, 0.6345], ["Si", 0.3356, 0.6702, 0.6361], ["Si", 0.3363, 0.1675, 0.6334], ["Si", 0.5003, 0.5004, 0.6346], ["Si", 0.6653, 0.8332, 0.6365], ["Si", 0.4985, 0.9986, 0.6344], ["Si", 0.6656, 0.3375, 0.6337], ["Si", 0.836, 0.6687, 0.6352], ["Si", 0.8365, 0.171, 0.6336], ["C", 0.1682, 0.669, 0.6216], ["C", 0.334, 0.9998, 0.6202], ["C", 0.169, 0.1662, 0.6201], ["C", 0.3329, 0.5016, 0.6216], ["C", 0.5003, 0.8338, 0.6207], ["C", 0.5003, 0.3353, 0.6192], ["C", 0.6679, 0.6679, 0.6212], ["C", 0.8338, 0.0009, 0.6221], ["C", 0.6663, 0.1676, 0.6208], ["C", 0.8382, 0.501, 0.6215], ["C", 0.0012, 0.8364, 0.6213], ["C", 0.0034, 0.3336, 0.6194], ["Si", 0.1667, 0.6671, 0.5773], ["Si", 0.3331, 0.9995, 0.5766], ["Si", 0.1668, 0.1663, 0.5767], ["Si", 0.333, 0.5003, 0.5772], ["Si", 0.4997, 0.833, 0.5769], ["Si", 0.4998, 0.3337, 0.5762], ["Si", 0.6669, 0.6671, 0.5772], ["Si", 0.8334, 0.9997, 0.5775], ["Si", 0.6663, 0.1664, 0.5767], ["Si", 0.8347, 0.5003, 0.5771], ["Si", 0.0004, 0.8343, 0.5774], ["Si", 0.0007, 0.3334, 0.5763], ["C", 0.1667, 0.5, 0.5623], ["C", 0.3333, 0.8333, 0.5623], ["C", 0.1667, 1.0, 0.5623], ["C", 0.3333, 0.3333, 0.5623], ["C", 0.5, 0.6667, 0.5623], ["C", 0.5, 0.1667, 0.5623], ["C", 0.6667, 0.5, 0.5623], ["C", 0.8333, 0.8333, 0.5623], ["C", 0.6667, 1.0, 0.5623], ["C", 0.8333, 0.3333, 0.5623], ["C", 0.0, 0.6667, 0.5623], ["C", 0.0, 0.1667, 0.5623], ["Si", 0.1667, 0.5, 0.5184], ["Si", 0.3333, 0.8333, 0.5184], ["Si", 0.1667, 1.0, 0.5184], ["Si", 0.3333, 0.3333, 0.5184], ["Si", 0.5, 0.6667, 0.5184], ["Si", 0.5, 0.1667, 0.5184], ["Si", 0.6667, 0.5, 0.5184], ["Si", 0.8333, 0.8333, 0.5184], ["Si", 0.6667, 1.0, 0.5184], ["Si", 0.8333, 0.3333, 0.5184], ["Si", 0.0, 0.6667, 0.5184], ["Si", 0.0, 0.1667, 0.5184], ["C", 0.1667, 0.6667, 0.5038], ["C", 0.3333, 0.0, 0.5038], ["C", 0.1667, 0.1667, 0.5038], ["C", 0.3333, 0.5, 0.5038], ["C", 0.5, 0.8333, 0.5038], ["C", 0.5, 0.3333, 0.5038], ["C", 0.6667, 0.6667, 0.5038], ["C", 0.8333, 0.0, 0.5038], ["C", 0.6667, 0.1667, 0.5038], ["C", 0.8333, 0.5, 0.5038], ["C", 0.0, 0.8333, 0.5038], ["C", 0.0, 0.3333, 0.5038], ["Si", 0.1667, 0.6667, 0.4601], ["Si", 0.3333, 0.0, 0.4601], ["Si", 0.1667, 0.1667, 0.4601], ["Si", 0.3333, 0.5, 0.4601], ["Si", 0.5, 0.8333, 0.4601], ["Si", 0.5, 0.3333, 0.4601], ["Si", 0.6667, 0.6667, 0.4601], ["Si", 0.8333, 0.0, 0.4601], ["Si", 0.6667, 0.1667, 0.4601], ["Si", 0.8333, 0.5, 0.4601], ["Si", 0.0, 0.8333, 0.4601], ["Si", 0.0, 0.3333, 0.4601], ["C", 1.0, 0.5, 0.4456], ["C", 0.1667, 0.8333, 0.4456], ["C", 0.0, 0.0, 0.4456], ["C", 0.1667, 0.3333, 0.4456], ["C", 0.3333, 0.6667, 0.4456], ["C", 0.3333, 0.1667, 0.4456], ["C", 0.5, 0.5, 0.4456], ["C", 0.6667, 0.8333, 0.4456], ["C", 0.5, 1.0, 0.4456], ["C", 0.6667, 0.3333, 0.4456], ["C", 0.8333, 0.6667, 0.4456], ["C", 0.8333, 0.1667, 0.4456], ["Si", 1.0, 0.5, 0.4017], ["Si", 0.1667, 0.8333, 0.4017], ["Si", 0.0, 0.0, 0.4017], ["Si", 0.1667, 0.3333, 0.4017], ["Si", 0.3333, 0.6667, 0.4017], ["Si", 0.3333, 0.1667, 0.4017], ["Si", 0.5, 0.5, 0.4017], ["Si", 0.6667, 0.8333, 0.4017], ["Si", 0.5, 1.0, 0.4017], ["Si", 0.6667, 0.3333, 0.4017], ["Si", 0.8333, 0.6667, 0.4017], ["Si", 0.8333, 0.1667, 0.4017], ["C", 0.1667, 0.6667, 0.3871], ["C", 0.3333, 0.0, 0.3871], ["C", 0.1667, 0.1667, 0.3871], ["C", 0.3333, 0.5, 0.3871], ["C", 0.5, 0.8333, 0.3871], ["C", 0.5, 0.3333, 0.3871], ["C", 0.6667, 0.6667, 0.3871], ["C", 0.8333, 0.0, 0.3871], ["C", 0.6667, 0.1667, 0.3871], ["C", 0.8333, 0.5, 0.3871], ["C", 0.0, 0.8333, 0.3871], ["C", 0.0, 0.3333, 0.3871], ["H", 0.1667, 0.6667, 0.3623], ["H", 0.3333, 0.0, 0.3623], ["H", 0.1667, 0.1667, 0.3623], ["H", 0.3333, 0.5, 0.3623], ["H", 0.5, 0.8333, 0.3623], ["H", 0.5, 0.3333, 0.3623], ["H", 0.6667, 0.6667, 0.3623], ["H", 0.8333, 0.0, 0.3623], ["H", 0.6667, 0.1667, 0.3623], ["H", 0.8333, 0.5, 0.3623], ["H", 0.0, 0.8333, 0.3623], ["H", 0.0, 0.3333, 0.3623], ["Si", 0.0017, 0.4986, 0.9994], ["Si", 0.1666, 0.8326, 0.9989], ["Si", 0.9979, 0.0011, 0.0007], ["Si", 0.167, 0.3285, 0.0004], ["Si", 0.3306, 0.6609, 0.9998], ["Si", 0.3291, 0.1605, 0.0], ["Si", 0.4993, 0.498, 0.9999], ["Si", 0.6614, 0.8348, 0.0002], ["Si", 0.4959, 0.9987, 0.0022], ["Si", 0.6667, 0.3341, 0.9998], ["Si", 0.8331, 0.6699, 0.9994], ["Si", 0.8287, 0.166, 0.9998], ["C", 0.1655, 0.666, 0.0138], ["C", 0.3297, 0.9969, 0.0154], ["C", 0.1656, 0.1641, 0.0153], ["C", 0.3325, 0.4965, 0.0148], ["C", 0.4955, 0.8308, 0.0147], ["C", 0.4979, 0.3298, 0.0138], ["C", 0.6656, 0.6682, 0.014], ["C", 0.8304, 1.0, 0.0144], ["C", 0.6642, 0.1668, 0.0149], ["C", 0.8346, 0.5019, 0.0135], ["C", 0.0003, 0.8339, 0.0137], ["C", 0.9994, 0.3313, 0.0139], ["Si", 0.1663, 0.6667, 0.0579], ["Si", 0.3321, 0.9992, 0.0587], ["Si", 0.1667, 0.1663, 0.0586], ["Si", 0.3332, 0.4992, 0.0583], ["Si", 0.499, 0.8323, 0.0584], ["Si", 0.4994, 0.3322, 0.058], ["Si", 0.6666, 0.6671, 0.058], ["Si", 0.8328, 0.0001, 0.0583], ["Si", 0.6663, 0.167, 0.0585], ["Si", 0.8338, 0.5006, 0.0579], ["Si", 0.0003, 0.8332, 0.058], ["Si", 0.9999, 0.3329, 0.058], ["C", 0.1667, 0.5, 0.0728], ["C", 0.3333, 0.8333, 0.0728], ["C", 0.1667, 1.0, 0.0728], ["C", 0.3333, 0.3333, 0.0728], ["C", 0.5, 0.6667, 0.0728], ["C", 0.5, 0.1667, 0.0728], ["C", 0.6667, 0.5, 0.0728], ["C", 0.8333, 0.8333, 0.0728], ["C", 0.6667, 1.0, 0.0728], ["C", 0.8333, 0.3333, 0.0728], ["C", 0.0, 0.6667, 0.0728], ["C", 0.0, 0.1667, 0.0728], ["Si", 0.1667, 0.5, 0.1167], ["Si", 0.3333, 0.8333, 0.1167], ["Si", 0.1667, 1.0, 0.1167], ["Si", 0.3333, 0.3333, 0.1167], ["Si", 0.5, 0.6667, 0.1167], ["Si", 0.5, 0.1667, 0.1167], ["Si", 0.6667, 0.5, 0.1167], ["Si", 0.8333, 0.8333, 0.1167], ["Si", 0.6667, 1.0, 0.1167], ["Si", 0.8333, 0.3333, 0.1167], ["Si", 0.0, 0.6667, 0.1167], ["Si", 0.0, 0.1667, 0.1167], ["C", 0.1667, 0.6667, 0.1313], ["C", 0.3333, 0.0, 0.1313], ["C", 0.1667, 0.1667, 0.1313], ["C", 0.3333, 0.5, 0.1313], ["C", 0.5, 0.8333, 0.1313], ["C", 0.5, 0.3333, 0.1313], ["C", 0.6667, 0.6667, 0.1313], ["C", 0.8333, 0.0, 0.1313], ["C", 0.6667, 0.1667, 0.1313], ["C", 0.8333, 0.5, 0.1313], ["C", 0.0, 0.8333, 0.1313], ["C", 0.0, 0.3333, 0.1313], ["Si", 0.1667, 0.6667, 0.1751], ["Si", 0.3333, 0.0, 0.1751], ["Si", 0.1667, 0.1667, 0.1751], ["Si", 0.3333, 0.5, 0.1751], ["Si", 0.5, 0.8333, 0.1751], ["Si", 0.5, 0.3333, 0.1751], ["Si", 0.6667, 0.6667, 0.1751], ["Si", 0.8333, 0.0, 0.1751], ["Si", 0.6667, 0.1667, 0.1751], ["Si", 0.8333, 0.5, 0.1751], ["Si", 0.0, 0.8333, 0.1751], ["Si", 0.0, 0.3333, 0.1751], ["C", 1.0, 0.5, 0.1895], ["C", 0.1667, 0.8333, 0.1895], ["C", 0.0, 0.0, 0.1895], ["C", 0.1667, 0.3333, 0.1895], ["C", 0.3333, 0.6667, 0.1895], ["C", 0.3333, 0.1667, 0.1895], ["C", 0.5, 0.5, 0.1895], ["C", 0.6667, 0.8333, 0.1895], ["C", 0.5, 1.0, 0.1895], ["C", 0.6667, 0.3333, 0.1895], ["C", 0.8333, 0.6667, 0.1895], ["C", 0.8333, 0.1667, 0.1895], ["Si", 1.0, 0.5, 0.2334], ["Si", 0.1667, 0.8333, 0.2334], ["Si", 0.0, 0.0, 0.2334], ["Si", 0.1667, 0.3333, 0.2334], ["Si", 0.3333, 0.6667, 0.2334], ["Si", 0.3333, 0.1667, 0.2334], ["Si", 0.5, 0.5, 0.2334], ["Si", 0.6667, 0.8333, 0.2334], ["Si", 0.5, 1.0, 0.2334], ["Si", 0.6667, 0.3333, 0.2334], ["Si", 0.8333, 0.6667, 0.2334], ["Si", 0.8333, 0.1667, 0.2334], ["C", 0.1667, 0.6667, 0.248], ["C", 0.3333, 0.0, 0.248], ["C", 0.1667, 0.1667, 0.248], ["C", 0.3333, 0.5, 0.248], ["C", 0.5, 0.8333, 0.248], ["C", 0.5, 0.3333, 0.248], ["C", 0.6667, 0.6667, 0.248], ["C", 0.8333, 0.0, 0.248], ["C", 0.6667, 0.1667, 0.248], ["C", 0.8333, 0.5, 0.248], ["C", 0.0, 0.8333, 0.248], ["C", 0.0, 0.3333, 0.248], ["H", 0.1667, 0.6667, 0.2728], ["H", 0.3333, 0.0, 0.2728], ["H", 0.1667, 0.1667, 0.2728], ["H", 0.3333, 0.5, 0.2728], ["H", 0.5, 0.8333, 0.2728], ["H", 0.5, 0.3333, 0.2728], ["H", 0.6667, 0.6667, 0.2728], ["H", 0.8333, 0.0, 0.2728], ["H", 0.6667, 0.1667, 0.2728], ["H", 0.8333, 0.5, 0.2728], ["H", 0.0, 0.8333, 0.2728], ["H", 0.0, 0.3333, 0.2728], ["O", 0.8472, 0.2039, 0.6718], ["O", 0.7855, 0.3129, 0.7291], ["O", 0.5835, 0.8653, 0.8002], ["O", 0.1474, 0.3088, 0.6728], ["O", 0.7789, 0.0757, 0.8398], ["O", 0.1564, 0.1411, 0.9129], ["Hf", 0.4417, 0.3433, 0.7048], ["Hf", 0.6553, 0.5025, 0.9323], ["O", 0.3725, 0.8839, 0.7275], ["O", 0.8943, 0.0382, 0.774], ["O", 0.4892, 0.4713, 0.8449], ["O", 0.8351, 0.6833, 0.9608], ["Hf", 0.8243, 0.8709, 0.9325], ["O", 0.1851, 0.9233, 0.7503], ["O", 0.3213, 0.6384, 0.9626], ["O", 0.3873, 0.4477, 0.7353], ["O", 0.0036, 0.3344, 0.907], ["Hf", 0.9863, 0.5339, 0.8137], ["O", 0.1674, 0.0524, 0.8123], ["Hf", 0.0889, 0.0353, 0.7712], ["O", 0.9779, 0.6432, 0.7366], ["O", 0.3351, 0.484, 0.9024], ["O", 0.3354, 0.5577, 0.7821], ["Be", 0.3401, 0.0019, 0.9471], ["O", 0.5457, 0.359, 0.9016], ["Hf", 0.5047, 0.1795, 0.88], ["O", 0.4797, 0.9985, 0.9643], ["Hf", 0.7222, 0.8109, 0.7772], ["O", 0.6443, 0.8277, 0.6739], ["O", 0.1774, 0.8409, 0.9597], ["Be", 0.0982, 0.1565, 0.6957], ["O", 0.9999, 0.0132, 0.9626], ["O", 0.5451, 0.7309, 0.744], ["O", 0.6852, 0.0307, 0.7237], ["O", 0.6361, 0.4613, 0.728], ["O", 0.6132, 0.5956, 0.7847], ["O", 0.6833, 0.1702, 0.7802], ["O", 0.9685, 0.0346, 0.8606], ["O", 0.4168, 0.6997, 0.8476], ["Hf", 0.2002, 0.4841, 0.932], ["Hf", 0.8501, 0.1853, 0.7536], ["Be", 0.4784, 0.5747, 0.7618], ["O", 0.4878, 0.1786, 0.7228], ["O", 0.4808, 0.7947, 0.9021], ["Hf", 0.6302, 0.3146, 0.7609], ["O", 0.485, 0.3057, 0.7926], ["Be", 0.3191, 0.9004, 0.7603], ["O", 0.811, 0.1716, 0.962], ["O", 0.6522, 0.335, 0.6715], ["O", 0.1491, 0.8329, 0.882], ["O", 0.5118, 0.4956, 0.9625], ["Hf", 0.5984, 0.0501, 0.8186], ["Hf", 0.9741, 0.2364, 0.8641], ["O", 0.1417, 0.6782, 0.7781], ["Hf", 0.1247, 0.0136, 0.8798], ["Hf", 0.4959, 0.6155, 0.8782], ["O", 0.9398, 0.3744, 0.8404], ["Be", 0.183, 0.5915, 0.6914], ["O", 0.1885, 0.253, 0.78], ["O", 0.8255, 0.8119, 0.7362], ["O", 0.3037, 0.1303, 0.9621], ["O", 0.1766, 0.5587, 0.7256], ["O", 0.9652, 0.8077, 0.786], ["Hf", 0.3127, 0.7912, 0.8756], ["O", 0.2092, 0.1469, 0.7205], ["Be", 0.0092, 0.318, 0.6866], ["O", 0.1633, 0.3102, 0.8449], ["Hf", 0.649, 0.4652, 0.8216], ["O", 0.3342, 0.6797, 0.675], ["Hf", 0.1929, 0.4046, 0.7516], ["O", 0.9677, 0.8456, 0.9092], ["O", 0.8403, 0.6689, 0.6725], ["O", 0.0377, 0.485, 0.6735], ["O", 0.4604, 0.9828, 0.8545], ["O", 0.7869, 0.4582, 0.7872], ["Be", 0.1636, 0.1526, 0.9478], ["O", 0.0158, 0.0216, 0.6746], ["O", 0.0062, 0.4002, 0.7716], ["O", 0.8547, 0.521, 0.9148], ["O", 0.0097, 0.4919, 0.9608], ["O", 0.3222, 0.1593, 0.8605], ["Hf", 0.2842, 0.9985, 0.7057], ["O", 0.8644, 0.6175, 0.8339], ["Hf", 0.8153, 0.6472, 0.7167], ["Hf", 0.5211, 0.832, 0.7085], ["O", 0.7771, 0.9941, 0.9092], ["O", 0.0182, 0.2484, 0.721], ["O", 0.1765, 0.6402, 0.9089], ["O", 0.659, 0.853, 0.9621], ["O", 0.3946, 0.9989, 0.9122], ["Hf", 0.5909, 0.9735, 0.9267], ["O", 0.669, 0.6758, 0.908], ["O", 0.4908, 0.4868, 0.6722], ["O", 0.6827, 0.3501, 0.9615], ["O", 0.1772, 0.8488, 0.6738], ["O", 0.6221, 0.2713, 0.8407], ["Hf", 0.667, 0.1826, 0.6956], ["O", 0.4983, 0.9999, 0.6735], ["O", 0.1716, 0.3122, 0.9621], ["O", 0.7918, 0.8215, 0.8244], ["O", 0.1802, 0.6748, 0.8361], ["Be", 0.8307, 0.962, 0.8411], ["Hf", 0.8377, 0.3294, 0.9315], ["Hf", 0.2961, 0.2651, 0.8225], ["O", 0.6769, 0.1775, 0.9056], ["Be", 0.0567, 0.7613, 0.764], ["O", 0.3458, 0.1675, 0.6715], ["Hf", 0.3485, 0.7263, 0.805], ["Be", 0.8946, 0.7617, 0.8183], ["O", 0.3915, 0.929, 0.7917], ["Hf", 0.0404, 0.7116, 0.9224], ["Be", 0.0669, 0.568, 0.7486]]}, "definitions": "The barrier for holes is the channel's valence edge less the insulator's, and that for electrons is the insulator's conduction edge less the channel's. By our own rule, the glass's valence edge passes over one filled level for every 20 anions, which in oxides usually puts it 0.2 to 0.7 eV under the highest, and with nitrogen can put it further. Its conduction edge passes over up to as many empty levels that are spread over fewer than ten atoms.", "run_times": ["r²SCAN and HSE06 on the channel's crystal (8 atoms): 8 s on 16 vCPUs (Intel Xeon).", "melt, quench and vibrations of the glass with PET-MAD, 6 runs (108 atoms): 2,581 to 4,138 s each on 4 vCPUs (AMD EPYC).", "r²SCAN relaxation of the glass in the DFT code, 6 runs (108 atoms): 266 to 972 s each on 16 vCPUs (Intel Xeon).", "levels of the glass in the DFT code, once with HSE06 and twice with dielectric-dependent PBE0, 6 runs (108 atoms): 531 to 911 s each on 16 vCPUs (Intel Xeon).", "melt and quench of the insulator on the channel with PET-MAD, 10 runs (280 atoms): 1,259 to 2,090 s each on 16 vCPUs (AMD EPYC).", "r²SCAN relaxation of the stack in the DFT code, 10 runs (376 atoms): 280 to 562 s each on 16 vCPUs (Intel Xeon)."]}